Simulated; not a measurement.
{"formula": "FeV3S6", "space_group": "P6_322", "property": "band gap", "method": {"name": "HSE06, without phonons or spin–orbit coupling", "program": "dft", "known_error": "In our tests on 44 magnetic insulators of 3d metals, HSE06 missed the measured gap, mostly an edge of absorption, by 0.7 eV on average, and was usually too wide."}, "notes": ["Whether the gap is direct is judged in the zone of the magnetic cell, which is twice as large as the crystal's primitive cell and folds its bands.", "HSE06 can open a false gap in a magnetic chalcogenide, pnictide or intermetallic compound of V, Cr, Fe, Co or Ni that is really a metal, or make a real gap far too wide: in one of our tests three times the measured one.", "The remaining notes are on the crystal's structure and ground state.", "Without a U, r²SCAN can turn an insulating sulfide or selenide with moments into a metal, as r²SCAN did GaV₄S₈ in our tests, though most such metals had no gap in HSE06 either.", "r²SCAN can give a metal moments that are too large, or that the real one lacks, and can choose the wrong order."], "caution": "The crystal's structure or ground state is in some doubt; see the notes after the results.", "structure": {"cell": {"a": 5.571, "c": 12.077}, "sites": [["Fe", "2c", "1/3", "2/3", 0.25], ["V", "2a", 0, 0, 0], ["V", "4f", "1/3", "2/3", 0.5033], ["S", "12i", 0.0023, 0.3352, 0.3789]], "relaxed_in": "r²SCAN", "starting_structure": "a guess, made by putting other elements into another crystal's structure, and relaxing or resizing it with learned potentials"}, "values": {"band_gap_eV": 0.55, "gap_type": "indirect", "least_direct_gap_eV": 0.77}, "ground_state": {"method": "r²SCAN", "program": "dft", "energy_above_hull_meV_per_atom": 59, "band_gap_eV": 0.0, "magnetic_order": "antiferromagnetic"}, "notes_on_the_results": {"notes": ["The structure was relaxed as a metal's, since r²SCAN leaves it no gap.", "The remaining notes are on the crystal's structure and ground state.", "Another structure of this formula, one from the Materials Project in space group R-3, lies 10 meV per atom below the crystal.", "A non-collinear magnetic order, of which none was calculated, is likely to be lower.", "In its magnetic order, a distortion strains the crystal by up to 0.3% and shifts atoms by up to 0.03 Å, which is averaged out in the structure that is given."]}, "run_times": {"this_property": ["HSE06 single point with band energies, 3 runs (40 atoms, 16 k-points, spin-polarised): from 2.4 min (bands at 6 k-points) to 2.9 min (bands at 5 k-points) on 32 vCPUs (AMD EPYC), summing to 7.7 min.", "PBEsol+U single point, 6 runs (40 atoms, 4 k-points, spin-polarised): 21 to 71 s each on 4 vCPUs (AMD EPYC), summing to 3.0 min.", "PBEsol+U search for the lowest filling of the orbitals (40 atoms, 4 k-points, spin-polarised, light settings): 16 min on 16 vCPUs (AMD EPYC).", "Together these used 8.6 vCPU-hours."]}}